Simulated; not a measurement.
{"formula": "Hf4ZnInC2", "space_group": "P-6m2", "property": "relaxed structure and formation energy", "method": {"name": "r²SCAN", "program": "dft", "known_error": "On alloys and other crystals with few anions or none in our tests, it missed measured formation enthalpies by 0.05 eV per atom and volumes by 1.5% on average. Its competing phases and elements may have used any of our builds. Put on one zero, their energies agreed within 0.13 meV per atom in nine of ten, but about one magnetic run in fifty ended in another state."}, "notes": ["A learned potential took the relaxation's first steps, and DFT finished it. No distortion of lower symmetry was looked for, except any that an order of spins or orbitals brings, so the crystal may be unstable against one.", "The values with spin–orbit coupling rest on a further run, with no atom moved. All the others leave it out.", "The hull is built from a list of measured and predicted phases of these elements, in the same method. Most of those were relaxed by a learned potential and then loosely by DFT, which in a few left the potential's cell as it was.", "In our tests the cohesive energies of 22 transition metals missed by 0.4 eV per atom on average, and a compound carries its elements' errors in proportion.", "The states at the Fermi level are averaged over about 0.1 eV.", "A label such as Hf1 counts that element's sites, in the structure's order.", "Our list of phases has no other structure of this formula, so none was compared."], "structure": {"cell": {"a": 3.286, "c": 14.504}, "sites": [["Hf", "2g", 0, 0, 0.3286], ["Hf", "2h", "1/3", "2/3", 0.1575], ["Zn", "1a", 0, 0, 0], ["In", "1d", "1/3", "2/3", 0.5], ["C", "2i", "2/3", "1/3", 0.2442]], "relaxed_in": "r²SCAN", "before_relaxation": {"source": "a calculated one from the Open Quantum Materials Database", "space_group": "P-6m2", "cell": {"a": 3.294, "c": 14.595}, "sites": [["Hf", "2g", 0, 0, 0.3283], ["Hf", "2h", "1/3", "2/3", 0.1584], ["Zn", "1a", 0, 0, 0], ["In", "1d", "1/3", "2/3", 0.5], ["C", "2i", "2/3", "1/3", 0.2446]]}}, "values": {"formation_energy_eV_per_atom": -0.709, "energy_above_hull_meV_per_atom": 59, "cohesive_energy_eV_per_atom": 6.28, "band_gap_eV": 0.0, "states_at_fermi_level_per_eV_per_atom": 0.41, "unenhanced_sommerfeld_coefficient_mJ_per_K2_per_mol_of_atoms": 0.96, "density_g_per_cm3": 11.24, "volume_Å3_per_atom": 16.96, "magnetic_order": "none", "formation_energy_with_spin_orbit_eV_per_atom": -0.712, "band_gap_with_spin_orbit_eV": 0.0, "states_at_fermi_level_with_spin_orbit_per_eV_per_atom": 0.42, "dimensions_of_bonding": 3, "is_polar": false, "nearest_neighbours_Å": {"Hf–C": 2.26, "Hf–Zn": 2.97, "Hf–In": 3.13}, "neighbours": {"Hf1": "3 C at 2.26 Å, 9 Hf (3 at 3.12 and 6 at 3.29 Å) and 3 In at 3.13 Å", "Hf2": "3 C at 2.28 Å, 3 Zn at 2.97 Å and 9 Hf (3 at 3.12 and 6 at 3.29 Å)", "Zn": "6 Hf at 2.97 Å and 6 Zn at 3.29 Å [anticuboctahedron]", "In": "6 Hf at 3.13 Å and 6 In at 3.29 Å [anticuboctahedron]", "C": "6 Hf (3 at 2.26 and 3 at 2.28 Å) [CHf₆ octahedron, angles 87 to 93°]"}, "lowest_mixture_of_other_formulas": [{"formula": "Hf5In2C3", "space_group": "R-3m", "share_of_atoms": 0.625, "formation_energy_eV_per_atom": -0.889, "structure_is_by_analogy": true}, {"formula": "Hf3Zn3C", "space_group": "Fd-3m", "share_of_atoms": 0.219, "formation_energy_eV_per_atom": -0.543, "structure_is_from": "the Materials Project"}, {"formula": "Hf3ZnC", "space_group": "Cmcm", "share_of_atoms": 0.156, "formation_energy_eV_per_atom": -0.602, "structure_is_from": "Alexandria"}], "energy_above_that_mixture_meV_per_atom": 59}, "notes_on_the_results": {"notes": ["Through its 3 C, each Hf shares edges with 3 Hf, and corners with 9 Hf (Hf–C–Hf 92 to 179°). That count leaves out Zn and In.", "The formation energy is relative to hcp Hf, hcp Zn, tetragonal In and graphite.", "No lower state came from starting with parallel spins."]}, "run_times": {"relaxation_and_ground_state": ["The learned potential PET-MAD, first guess at the structure, which DFT may not use (8 atoms): 10 s on 4 vCPUs (Intel Xeon).", "r²SCAN single point, 5 runs (8 atoms): from 12 s (363 k-points, light settings) to 24 s (900 k-points) on 4 vCPUs (AMD EPYC), summing to 91 s.", "r²SCAN relaxation (8 atoms, 363 k-points, 6 steps): 22 s on 4 vCPUs (AMD EPYC).", "r²SCAN single point with band energies (8 atoms, 432 k-points, bands at 150 k-points): 32 s on 4 vCPUs (AMD EPYC).", "r²SCAN single point with density of states (8 atoms, 162 k-points, 1,296-point k-mesh for the density of states): 34 s on 4 vCPUs (AMD EPYC).", "r²SCAN+SOC single point with density of states (8 atoms, 162 k-points, 1,296-point k-mesh for the density of states): 23 s on 16 vCPUs (AMD EPYC).", "Together these used 19 vCPU-minutes."]}}